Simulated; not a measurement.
{"formula": "Ta3ZnN", "space_group": "Cmcm", "property": "surface energy and work function", "of": {"face": "(1 3 0)", "termination": "Zn, with Ta at 0.20 Å beneath it as cut"}, "method": {"name": "r²SCAN on a slab", "program": "dft", "known_error": "In our r²SCAN tests, work functions were 0.2 eV too low on average and up to 0.7 (37 faces of 16 crystals), and five elements' mean surface energies within 21% of measurement; compounds' are untested."}, "notes": ["The surface stress is rough: in our test on one face of a metal, it went from 0.8 to 1.9 N/m with the mesh and the thickness.", "The cut breaks 30.2 Ta–Ta (3.02 to 3.16 Å), 13.4 Ta–Zn (2.63 to 3.29 Å) and 6.7 Ta–N (2.19 Å) bonds per nm², for the two new faces together.", "The slab is bare and stoichiometric. A learned potential (PET-OMat) chose its cut and starting positions, from which r²SCAN relaxed it. A reconstruction may have been missed, and no other thickness was tried.", "The values leave out spin–orbit coupling."], "values": {"surface_energy_J_per_m2": 2.14, "work_function_eV": 4.36, "tensile_surface_stress_averaged_over_directions_N_per_m": 2.9, "outer_atoms_move_out_from_slab_middle_A": {"Zn": 0.22}}, "structure": {"cell": {"a": 3.158, "b": 10.783, "c": 8.313}, "sites": [["Ta", "4c", 0, 0.0479, 0.25], ["Ta", "8f", 0, 0.3636, 0.0475], ["Zn", "4c", 0, 0.743, 0.25], ["N", "4a", 0, 0, 0]], "relaxed_in": "r²SCAN", "starting_structure": "a calculated one from the Alexandria database", "slab": {"atoms": 50, "thickness_A": 11.9, "surface_cell": {"a": 7.18, "b": 8.31, "gamma": 90.0}}}, "ground_state": {"method": "r²SCAN", "program": "dft", "energy_above_hull_meV_per_atom": 80, "magnetic_order": "none"}, "run_times": {"this_property": ["The learned potential PET-OMat, first guess at the structure, which DFT may not use (10 atoms): 9 s on 4 vCPUs (AMD EPYC).", "The learned potential PET-OMat, screening and relaxations of candidate slabs, 3 runs (at most 112 atoms): from 37 s (1 face) to 4.4 min (13 faces) on 16 vCPUs (Intel Xeon), summing to 5.7 min.", "r²SCAN relaxation in a fixed cell, 2 runs (cell with vacuum, 7 steps): 40 s (30 atoms, 60 k-points) and 48 s (50 atoms, 30 k-points) on 16 vCPUs (AMD EPYC).", "r²SCAN relaxation in a fixed cell (20 atoms, 84 k-points, cell with vacuum, 6 steps): 5.8 min on 4 vCPUs (Intel Xeon Platinum 8259CL).", "r²SCAN single point, 4 runs: from 71 s (10 atoms, 1,568 k-points) to 2.6 min (50 atoms, 56 k-points, cell with vacuum) on 4 vCPUs (Intel Xeon), summing to 6.8 min.", "r²SCAN single point (20 atoms, 180 k-points, cell with vacuum): 4 s on one H100 GPU.", "r²SCAN single point (30 atoms, 126 k-points, cell with vacuum): 35 s on 16 vCPUs (AMD EPYC).", "Together these used 2.9 vCPU-hours and 4 s of an H100.", "These runs were for 3 cuts of its faces together."]}}